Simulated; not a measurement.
{"formula": "BaPbGeO4", "space_group": "P2_12_12_1", "property": "electronic permittivity and Born charges", "method": {"name": "HSE06 perturbation theory, with the ions held, on the structure from r²SCAN", "program": "dft", "known_error": "In our tests of HSE06 on 19 crystals without moments, the electronic permittivity was typically 2% from the measured one, and at worst 35% too low."}, "notes": ["The indices and the reflectance, at normal incidence, hold well below the gap and above the vibrations, and the polarisability is by Clausius and Mossotti's relation. A single permittivity is a mean over directions, and the single index and the reflectance follow from the mean electronic permittivity. The principal indices are listed lowest first, and the birefringence is their spread.", "Tensors have x along a and y in the plane of a and b, and a Born tensor is that of the atom at its site's listed position, with a row for each direction of the field. An element's sites are numbered in the structure's order.", "The structure's stability wasn't tested in HSE06.", "The values leave out spin–orbit coupling.", "The remaining notes are on the crystal's structure and ground state.", "The gap in r²SCAN is typically 20 to 30% too narrow, by our tests.", "With spin–orbit coupling a gap in r²SCAN is usually too narrow, so it needn't be nearer the real one than the gap without."], "structure": {"cell": {"a": 6.23, "b": 7.69, "c": 10.209}, "sites": [["Ba", "4a", 0.0222, 0.2503, 0.2142], ["Pb", "4a", 0.0688, 0.4508, 0.5909], ["Ge", "4a", 0.0198, 0.958, 0.5902], ["O", "4a", 0.0636, 0.5496, 0.0603], ["O", "4a", 0.0885, 0.7388, 0.5553], ["O", "4a", 0.2, 0.4829, 0.801], ["O", "4a", 0.2434, 0.0482, 0.6662]], "relaxed_in": "r²SCAN", "starting_structure": "a calculated one from the Materials Project"}, "values": {"electronic_permittivity": 3.7, "refractive_index": 1.92, "principal_refractive_indices": [1.911, 1.919, 1.938], "birefringence": 0.028, "reflectance_below_the_gap": 0.1, "electronic_polarisability_Å3_per_formula_unit": 13.8, "electronic_permittivity_tensor": [[3.65, 0, 0], [0, 3.68, 0], [0, 0, 3.76]], "born_charges_e": [{"site": "Ba", "mean": 2.77, "tensor": [[2.83, 0.07, -0.31], [0.04, 2.77, 0], [-0.35, 0, 2.7]]}, {"site": "Pb", "mean": 2.79, "tensor": [[2.71, -0.08, 0.13], [-0.03, 2.86, -0.23], [0, -0.05, 2.82]]}, {"site": "Ge", "mean": 3.3, "tensor": [[3.09, -0.32, 0.45], [-0.26, 3.39, 0.49], [-0.16, 0.03, 3.43]]}, {"site": "O1", "mean": -2.24, "tensor": [[-2.53, -0.22, -0.56], [-0.1, -1.81, -0.25], [-0.64, -0.27, -2.39]]}, {"site": "O2", "mean": -2.2, "tensor": [[-1.43, 0.45, -0.22], [0.24, -3.54, -0.12], [-0.13, 0.06, -1.63]]}, {"site": "O3", "mean": -2.22, "tensor": [[-2.19, -0.04, 0.1], [-0.02, -1.44, 0.27], [0.05, -0.08, -3.02]]}, {"site": "O4", "mean": -2.21, "tensor": [[-2.48, -0.28, -0.23], [-0.29, -2.22, -0.34], [-0.15, -0.07, -1.92]]}]}, "ground_state": {"method": "r²SCAN", "program": "dft", "energy_above_hull_meV_per_atom": 0, "magnetic_order": "none"}, "run_times": {"this_property": ["HSE06 single point (28 atoms, 8 k-points): 69 s on 16 vCPUs (Intel Xeon).", "HSE06 DFPT permittivity and Born charges with their ground state (28 atoms, 8 k-points, further k-points of its own for the field's response): 2.4 min on 16 vCPUs (AMD EPYC).", "Together these used 57 vCPU-minutes."]}}